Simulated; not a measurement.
{"formula": "ZnSnP2", "space_group": "P-4m2", "property": "electric field gradients and quadrupole couplings", "method": {"name": "r²SCAN", "program": "dft", "known_error": "In our tests on 74 crystals, 83 quadrupole couplings of various elements lay typically 10% from the measured ones, and within 25% four times in five, though small ones can be far off."}, "notes": ["The gradients are for atoms at rest. Vzz is the tensor's principal value of largest size. A coupling is the size of eQVzz/h, for the isotope's tabulated quadrupole moment Q (Stone, IAEA, INDC(NDS)-0833, 2021).", "Spin–orbit coupling is left out, which can move the gradients at and beside Sn. In our tests it moved some heavy elements' by next to nothing, and Bi's in Bi₂Se₃ by over half."], "values": {"sites": {"Zn": {"Vzz_1e21_V_per_m2": 0.43, "asymmetry": 0.0, "Vzz_axis": "along c", "isotope": "67Zn", "quadrupole_coupling_size_MHz": 1.26, "highest_NQR_line_MHz": 0.377}, "Sn": {"Vzz_1e21_V_per_m2": -0.62, "asymmetry": 0.0}, "P": {"Vzz_1e21_V_per_m2": -6.96, "asymmetry": 0.63}}}, "structure": {"cell": {"a": 4.004, "c": 5.634}, "sites": [["Zn", "1a", 0, 0, 0], ["Sn", "1c", 0.5, 0.5, 0.5], ["P", "2g", 0, 0.5, 0.2269]], "relaxed_in": "r²SCAN", "starting_structure": "a calculated one from the Alexandria database"}, "ground_state": {"method": "r²SCAN", "program": "dft", "energy_above_hull_meV_per_atom": 0, "magnetic_order": "none"}, "notes_on_the_results": {"notes": ["The remaining notes are on the crystal's structure and ground state.", "At its size, the gap in r²SCAN is typically 20 to 40% too narrow, by our tests, and can be under half the real one."]}, "run_times": {"this_property": ["r²SCAN single point with electric field gradients (4 atoms, 400 k-points): 5 s on 4 vCPUs (AMD EPYC)."]}}